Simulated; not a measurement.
{"fragment": "NHNH", "formula": "H2N2", "covered_by": "F*, 10 in the cell, or 9.8 a nm²", "face": "Ru(0001)", "about": "Part of a network of reactions for the thermal atomic layer deposition of Ru on itself. The slab was cut from the crystal at rev-vdW-DF2's lattice (a = 2.711, c = 4.276 Å), and is 6.4 Å thick, with its lowest 50% of atoms held. In rev-vdW-DF2's tests of this slab with Cl, CO and an adatom, a finer k-mesh than the energies' moved an energy of adsorption by up to 0.01 eV (0.5%), a wider cell (where the site was the same) by 0.01 eV (0.6%), and more held layers by 0.07 eV (3.3%), where the percentages are of those energies' mean size.", "method": "Plane-wave PAW DFT in our DFT code. rev-vdW-DF2 made the structures and vibrations, from starts that learned potentials proposed, and r²SCAN+rVV10, optB88-vdW and RPBE are single points on those structures. optB88-vdW is close kin to rev-vdW-DF2, so their agreement shows little. RPBE has no dispersion, so it binds large fragments too weakly, to the slab and to each other. A star marks what is adsorbed. Energies are electronic, with no zero-point energy unless they say so. PET-MAD ran with D3 dispersion. The slab is Ru64, with its lowest 32 atoms held, in a cell of 1.02 nm² by 22.5 Å, with a dipole correction. Its k-mesh is 2×2 shifted for structures and 3×3 shifted for energies, which are extrapolated from a Gaussian smearing of 0.2 eV. Each energy had a search for lower electronic states. rev-vdW-DF2's also tested for a magnet, and the other methods have spin only where it found one. In a bond or a structure the slab's atoms are marked (s) and the layer's (l), and z is from the slab's highest atom under the layer alone. Atoms count as bonded within 1.22 times the sum of their covalent radii plus 0.1 Å, and hollows of different stacking aren't told apart. Wavenumbers are with the slab held still, so by the reduced mass the stretch of a bond to one of its atoms is too low, by up to about half where that atom is much the lighter. The layer is held still too, so the stretch of a heavy atom's bond to one of its light atoms can be several times too low. The layer's copies are spectators, and whatever the equation names is added to them. Every structure has that same count, which stay whole on the slab but are arranged anew, and its energy is taken against the layer alone, as its own search arranged it, which needn't be the lowest way. What is added can squeeze the spectators into the rest of a small cell, which can cost more than on a wide face at this coverage. Only a metal atom that is added, bare or in a complex, may bond to spectators, and not if one of its ligands is their like. Any other bond to one counts as another species, and so as another step. Whether such a layer would form, or last at a process's temperature, isn't tested here.", "the_layer_alone_in_rev-vdW-DF2": {"copies_by_their_bonds": {"F to 3 Ru": 6, "F to 1 Ru": 4}}, "known_errors": ["Against 9 binding energies of H, O and small molecules on Ru, Rh and Ir, derived from measurements, the mean absolute error was 0.33 eV (29% of the mean size) in rev-vdW-DF2, 0.49 (43%) in r²SCAN+rVV10, 0.33 (29%) in optB88-vdW and 0.29 (25%) in RPBE. In rev-vdW-DF2, all of them were too strong. RPBE's error is mostly that of NH₃ and two alkanes, which it binds too weakly or not at all. In rev-vdW-DF2, 7 differences between them of over 0.2 eV (0.61 on average) were 25% off, and 100% had the right sign. So rev-vdW-DF2 missed our pass mark (0.2 eV and 25%, with differences under 50% off and 85% right in sign). Trends between faces are barely tested. No measured case had a halogen, a precursor or a large ligand, or was on Mo or a compound.", "That check is of clean faces. Among spectators only two values were checked, water's binding among O on Ru and CO's barrier to burning among O on Rh (with 0.44 of a layer, against the measured 0.5), and the mean absolute error was 0.18 eV (20% of the mean size) in rev-vdW-DF2, 0.33 (37%) in r²SCAN+rVV10, 0.18 (21%) in optB88-vdW and 0.27 (30%) in RPBE. These are too few for a pass.", "A lower arrangement may exist. A fragment that is no step's reactant has seldom had such a start.", "Of 161 random states and tops on covered faces, a search twice as long from another seed found one lower by over 0.1 eV for 29 (18%), by 1.12 eV at most, and only a higher one for 25. It found one for 1 of the 2 that had none.", "In 14 random cases with no spin in the narrower cells, VASP's r²SCAN+rVV10 gave the saddles' heights over their two ends within 0.008 eV of this program's on average (1.0% of their mean size), and 0.04 eV at worst."], "search": "The learned potential PET-MAD relaxed 56 starts, and then 32 changes to the lowest. Another learned potential relaxed the lowest again. DFT relaxed 5 of the proposed structures.", "reaction": "NHNH(g) → NHNH*", "its_energy_eV": {"covered": {"rev-vdW-DF2": -2.41, "r²SCAN+rVV10": -2.67, "optB88-vdW": -2.34, "RPBE": -1.24, "range": "1.43 eV, 66% of their mean size (0.33 eV without RPBE)", "signs": "agree"}, "clean": {"rev-vdW-DF2": -2.61, "r²SCAN+rVV10": -2.87, "optB88-vdW": -2.5, "RPBE": -1.64}}, "rise_from_the_clean_face_eV": {"rev-vdW-DF2": 0.2, "r²SCAN+rVV10": 0.2, "optB88-vdW": 0.16, "RPBE": 0.4, "range": "0.24 eV, 100% of their mean size (0.04 eV without RPBE)", "signs": "agree"}, "in_rev-vdW-DF2": {"bonded": "N to 2 Ru (×2)", "bonded_on_the_clean_face": "N to 2 Ru (×2)", "bonds_to_the_slab_Å": {"N1–Ru(s)": [2.08, 2.16], "N3–Ru(s)": [2.08, 2.15]}, "own_bonds_Å": {"N1–H2": 1.04, "N1–N3": 1.34, "N3–H4": 1.04}, "bader_charge_e": -0.2, "bader_charges_e": {"N1": -0.57, "H2": 0.47, "N3": -0.57, "H4": 0.47}, "work_function_eV": {"the_layer_alone": 7.27, "with_it": 6.59}, "wavenumbers_cm-1": "250 278 308 420 498 688 783 1119 1179 1290 3212 3221", "to_the_nearest_spectators_Å": ["H2–F(l) 2.01", "H4–F(l) 2.03", "N1–F(l) 3.08"], "structure_Å": "N1 0.00 0.00 1.66; H2 -0.15 -0.68 2.43; N3 -0.68 1.16 1.66; H4 -1.33 1.36 2.44; Ru(s) -1.49 -0.07 0.10; Ru(s) 1.17 -0.14 -0.05; Ru(s) -0.21 2.24 -0.05; F(l) -0.19 -2.62 1.91; F(l) -3.04 2.33 1.91; F(l) 2.82 -1.24 1.67"}, "run_times": ["a search for a fragment's layers with the learned potential PET-MAD (88 atoms): 1,569 s on 16 vCPUs (AMD EPYC).", "anneals by molecular dynamics, and relaxations with a learned potential, and not DFT (74 atoms): 100 s on one shared H100.", "relaxations with a learned potential, and not DFT, 2 runs (74 to 78 atoms): 1 to 2 s each on one shared H100.", "rev-vdW-DF2 relaxation of a slab in our DFT code, 9 runs (74 to 78 atoms): 46 to 145 s each on 16 vCPUs (AMD EPYC, Intel Xeon).", "rev-vdW-DF2 single point on a slab in our DFT code, with a search for lower electronic states, 3 runs (74 to 78 atoms): 87 to 329 s each on 16 vCPUs (AMD EPYC, Intel Xeon).", "a search for a fragment's poses with the learned potential PET-MAD (68 atoms): 156 s on 16 vCPUs (AMD EPYC).", "a search for a fragment's poses among spectators with the learned potential PET-MAD (78 atoms): 285 s on 16 vCPUs (Intel Xeon).", "r²SCAN+rVV10 single point on a slab in our DFT code, with a search for lower electronic states, 2 runs (74 to 78 atoms): 110 to 295 s each on 16 vCPUs (AMD EPYC).", "optB88-vdW single point on a slab in our DFT code, with a search for lower electronic states, 2 runs (74 to 78 atoms): 39 to 108 s each on 16 vCPUs (AMD EPYC, Intel Xeon).", "RPBE single point on a slab in our DFT code, with a search for lower electronic states, 2 runs (74 to 78 atoms): 26 to 35 s each on 16 vCPUs (AMD EPYC).", "rev-vdW-DF2 force constants of an adsorbate by finite differences in our DFT code (78 atoms): 373 s on 16 vCPUs (AMD EPYC)."]}